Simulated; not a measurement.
{"formula": "BaCoPuO5", "space_group": "C2/c", "property": "electric field gradients and quadrupole couplings", "method": {"name": "r²SCAN+U (U = 2.3 eV on Co and 1 eV on Pu)", "program": "dft", "known_error": "In our tests on 74 crystals, none a known magnet or with a U, 83 quadrupole couplings lay typically 10% from the measured ones, but small ones can be far off, and in four salts with nearly degenerate d orbitals Fe's Mössbauer splittings were mostly 1.6 to 3 times too large."}, "notes": ["The gradients are for atoms at rest. Vzz is the tensor's principal value of largest size. A coupling is the size of eQVzz/h, for the isotope's tabulated quadrupole moment Q (Stone, IAEA, INDC(NDS)-0833, 2021). A site's number counts its element's sites in the structure's order.", "Spin–orbit coupling is left out, which can move the gradients at and beside Pu. In our tests it moved some heavy elements' by next to nothing, and Bi's in Bi₂Se₃ by over half.", "The gradients are those of the magnetic state, whose order, uneven filling of the orbitals or slight distortion can give a site a gradient or an asymmetry that the structure's symmetry forbids. Where it makes a site's atoms differ, the largest is given. An NQR line leaves out the hyperfine field of that order, which would split it.", "The remaining notes are on the crystal's structure and ground state.", "In our tests on oxides, the gap in r²SCAN with a U missed measured ones by 0.5 eV on average, and was about as often too wide as too narrow.", "r²SCAN+U can choose the wrong magnetic order, or give one to a crystal that really has none."], "caution": "The crystal's structure or ground state is in some doubt; see the notes after the results.", "structure": {"cell": {"a": 7.202, "b": 9.791, "c": 7.993, "beta": 113.54}, "sites": [["Ba", "4e", 0, 0.3311, 0.25], ["Co", "4e", 0, 0.6896, 0.25], ["Pu", "4a", 0, 0, 0], ["O", "4e", 0, 0.0657, 0.25], ["O", "8f", 0.0918, 0.1959, 0.5974], ["O", "8f", 0.2051, 0.4408, 0.9058]], "relaxed_in": "r²SCAN+U (U = 2.3 eV on Co and 1 eV on Pu)", "starting_structure": "a calculated one from the Alexandria database"}, "values": {"sites": {"Ba": {"Vzz_1e21_V_per_m2": 21.2, "asymmetry": 0.2, "isotope": "137Ba", "quadrupole_coupling_size_MHz": 121, "highest_NQR_line_MHz": 60.8}, "Co": {"Vzz_1e21_V_per_m2": 1.83, "asymmetry": 0.69, "Vzz_axis": "at 50° to its shortest bond (to O)", "isotope": "59Co", "quadrupole_coupling_size_MHz": 18.6, "highest_NQR_line_MHz": 3.79}, "Pu": {"Vzz_1e21_V_per_m2": null}, "O1": {"Vzz_1e21_V_per_m2": 3.76, "asymmetry": 0.16, "isotope": "17O", "quadrupole_coupling_size_MHz": 2.33, "highest_NQR_line_MHz": 0.695}, "O2": {"Vzz_1e21_V_per_m2": 4.95, "asymmetry": 0.6, "isotope": "17O", "quadrupole_coupling_size_MHz": 3.07, "highest_NQR_line_MHz": 0.867}, "O3": {"Vzz_1e21_V_per_m2": 6.0, "asymmetry": 0.36, "isotope": "17O", "quadrupole_coupling_size_MHz": 3.71, "highest_NQR_line_MHz": 1.09}}}, "ground_state": {"method": "r²SCAN+U", "program": "dft", "energy_above_hull_meV_per_atom": 119, "magnetic_order": "ferromagnetic"}, "notes_on_the_results": {"notes": ["In 10²¹ V/m², Vzz comes out as −18.4 (asymmetry 0.72) at Pu. That isn't given as a value, since the f shell may be partly filled, and this calculation can't be relied on for which of its orbitals are filled.", "By Löwdin's projections, Co's d orbitals hold 7.22 electrons, and dxy + dx²−y² − (dxz + dyz)/2 − dz² is +0.02, with z along the axis of Vzz. These counts move charge from anions to cations, so they compare only between sites with like neighbours, and to about 0.03 electron. A positive imbalance makes Vzz more positive, but uneven p orbitals, which aren't counted, often outweigh it.", "The remaining notes are on the crystal's structure and ground state.", "The ground state's moments on plutonium are the spins alone, without the orbital moments that spin–orbit coupling brings. The real moments on plutonium, and their order, may be quite different, or they may vanish.", "The electrons with a U may settle in several states, and this is the lowest that a search found in this cell."]}, "run_times": {"this_property": ["r²SCAN+U single point with electric field gradients (16 atoms, 160 k-points, spin-polarised): 58 s on 16 vCPUs (Intel Xeon).", "r²SCAN+U single point (16 atoms, 160 k-points, spin-polarised): 70 s on 16 vCPUs (Intel Xeon).", "Together these used 34 vCPU-minutes."]}}